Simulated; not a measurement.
{"formula": "ZrPd6In", "space_group": "P4/mmm", "property": "relaxed structure and formation energy", "method": {"name": "r²SCAN", "program": "dft", "known_error": "On alloys and other crystals with few anions or none in our tests, it missed measured formation enthalpies by 0.05 eV per atom and volumes by 1.5% on average. Its competing phases and elements may have used any of our builds. Put on one zero, their energies agreed within 0.13 meV per atom in nine of ten, but about one magnetic run in fifty ended in another state."}, "notes": ["A learned potential took the relaxation's first steps, and DFT finished it. No distortion of lower symmetry was looked for, except any that an order of spins or orbitals brings, so the crystal may be unstable against one.", "The hull is built from a list of measured and predicted phases of these elements, in the same method. Most of those were relaxed by a learned potential and then loosely by DFT, which in a few left the potential's cell as it was.", "In our tests the cohesive energies of 22 transition metals missed by 0.4 eV per atom on average, and a compound carries its elements' errors in proportion.", "The states at the Fermi level are averaged over about 0.1 eV.", "A label such as Pd1 counts that element's sites, in the structure's order.", "The formation energy is relative to ω-Zr (lower in r²SCAN than its usual form), fcc Pd (ferromagnetic in r²SCAN, unlike the real metal; the moments lower that metal by about 10 meV per Pd atom) and tetragonal In.", "Our list of phases has no other structure of this formula, so none was compared."], "values": {"formation_energy_eV_per_atom": -0.705, "energy_above_hull_meV_per_atom": 0, "cohesive_energy_eV_per_atom": 4.79, "band_gap_eV": 0.0, "states_at_fermi_level_per_eV_per_atom": 0.2, "unenhanced_sommerfeld_coefficient_mJ_per_K2_per_mol_of_atoms": 0.46, "density_g_per_cm3": 10.96, "volume_Å3_per_atom": 16.0, "magnetic_order": "none", "dimensions_of_bonding": 3, "is_polar": false, "nearest_neighbours_Å": {"Pd–Pd": 2.81, "Zr–Pd": 2.81, "Pd–In": 2.83}, "neighbours": {"Zr": "12 Pd (8 at 2.81 and 4 at 2.83 Å) [cuboctahedron]", "Pd1": "8 Pd at 2.81 Å and 4 Zr at 2.83 Å [cuboctahedron]", "Pd2": "4 In at 2.83 Å and 8 Pd at 2.84 Å [cuboctahedron]", "Pd3": "2 Zr at 2.81 Å, 8 Pd (2 at 2.81, 4 at 2.83 and 2 at 2.84 Å) and 2 In at 2.84 Å [cuboctahedron]", "In": "12 Pd (4 at 2.83 and 8 at 2.84 Å) [cuboctahedron]"}, "shortest_distances_of_other_pairs_Å": {"Zr–In": 3.99}, "lowest_mixture_of_other_formulas": [{"formula": "Zr2Pd9In", "space_group": "P4/mmm", "share_of_atoms": 0.75, "formation_energy_eV_per_atom": -0.756, "structure_is_from": "Alexandria"}, {"formula": "Pd3In", "space_group": "I4/mmm", "share_of_atoms": 0.25, "formation_energy_eV_per_atom": -0.503, "structure_is_from": "the Materials Project"}], "energy_above_that_mixture_meV_per_atom": -12}, "structure": {"cell": {"a": 4.006, "c": 7.974}, "sites": [["Zr", "1a", 0, 0, 0], ["Pd", "1c", 0.5, 0.5, 0], ["Pd", "1d", 0.5, 0.5, 0.5], ["Pd", "4i", 0, 0.5, 0.2469], ["In", "1b", 0, 0, 0.5]], "relaxed_in": "r²SCAN", "before_relaxation": {"source": "a calculated one from the Alexandria database", "space_group": "P4/mmm", "cell": {"a": 4.043, "c": 8.056}, "sites": [["Zr", "1a", 0, 0, 0], ["Pd", "1c", 0.5, 0.5, 0], ["Pd", "1d", 0.5, 0.5, 0.5], ["Pd", "4i", 0, 0.5, 0.2467], ["In", "1b", 0, 0, 0.5]]}}, "notes_on_the_results": {"notes": ["The relaxed crystal is itself among the listed phases, one from Alexandria.", "No lower state came from starting with parallel spins."]}, "run_times": {"relaxation_and_ground_state": ["The learned potential PET-MAD, first guess at the structure, which DFT may not use (8 atoms): 17 s on 4 vCPUs (AMD EPYC).", "r²SCAN single point, 5 runs (8 atoms): from 7 s (294 k-points, light settings) to 13 s (648 k-points) on 4 vCPUs (AMD EPYC), summing to 52 s.", "r²SCAN relaxation (8 atoms, 294 k-points, 6 steps): 15 s on 4 vCPUs (AMD EPYC).", "r²SCAN single point with band energies (8 atoms, 384 k-points, bands at 160 k-points): 13 s on 4 vCPUs (AMD EPYC).", "Together these used 6.5 vCPU-minutes."]}}